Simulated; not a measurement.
{"series": "A free film of a compound in the phase polar orthorhombic (Pca2₁) with (101) faces, 8 layers of cations thick, with its lattice free, bare", "what_changes": "the compound", "about": "These values are gathered from the members' own records, and the series may have further members that aren't given here. A pair of members is compared in the methods that have both. The methods disagree on it if two put it in opposite orders, each by more than any stated margin, and it's otherwise too close to tell if one is within that margin. Signs are counted likewise. A percentage is null where the mean size is within the margin. Agreement between methods doesn't show that they're right.", "quantities": [{"quantity": "the film's energy over the compound's usual crystal, in meV per cation", "methods_and_checks": ["Single points, in VASP unless another code is named, on r²SCAN+rVV10 structures that the learned potential PET-MAD searched, at 0 K with static nuclei. One-shot HSE06 is HSE06's energy and levels on r²SCAN+rVV10's orbitals, without self-consistency. r²SCAN+rVV10's bare surface energies, as means over Wulff shapes, against 17 measured on oxides, nearly all by calorimetry on powders: 28% off on average (our mark is 25%), and 7 are too large in size; the changes between them are 79% off (mark 50%), and 37 of 49 go the right way. This missed our marks. The measurements disagree too: monoclinic ZrO2 has 3.45 J/m² by its heat of solution (Radha et al., 2009), and 1.93 by that of adsorbing water (Drazin and Castro, 2015). r²SCAN+rVV10's shifts of the outer atoms, against 18 from diffraction on TiO2, Al2O3, MgO and ZnO: 64% off on average (our mark is 40%), and 12 are too large in size; 16 of 18 have the right sign. This missed our marks. A search with twice the effort, from another seed, found a lower form, by over 0.02 J/m², in 0 of 40 bare films that keep their phase. The largest gain was 0.00 J/m², or 0% of their mean surface energy. The records give the forms so found, but a film with no such start may have missed as much."], "members": [{"member": "HfO2", "note": "It has left its phase, as it was cut, and its middle fits the monoclinic (P2₁/c) crystal.", "r²SCAN+rVV10": 478.3, "r²SCAN": 417.4, "PBEsol": 381.6, "LDA": 433.4, "one-shot HSE06": 379.7, "HSE06": 378.5}, {"member": "ZrO2", "note": "It has left its phase, as it was cut, and its middle fits the polar orthorhombic (Pca2₁) crystal.", "r²SCAN+rVV10": 577.0, "r²SCAN": 524.0, "PBEsol": 492.0, "LDA": 539.6, "one-shot HSE06": 502.5, "HSE06": 502.2}, {"member": "Hf0.5Zr0.5O2", "note": "It has left its phase, as it was cut, and its middle fits the monoclinic (P2₁/c) crystal.", "r²SCAN+rVV10": 459.8, "r²SCAN": 400.9, "PBEsol": 367.0, "LDA": 419.6, "one-shot HSE06": 367.8, "HSE06": 366.9}], "agreement": {"margin": 3.0, "all methods": {"on_each_member's_sign": {"agree": 3, "disagree": 0}, "on_each_pair's_order": {"agree": 3, "disagree": 0}}, "r²SCAN against r²SCAN+rVV10": {"on_each_member's_sign": {"agree": 3, "disagree": 0}, "on_each_pair's_order": {"agree": 3, "disagree": 0}, "mean_difference": -57.6, "mean_absolute_difference_as_percent_of_the_mean_size": 11.4, "mean_absolute_difference_in_changes_between_members_as_percent_of_their_mean_size": 6.7}, "PBEsol against r²SCAN+rVV10": {"on_each_member's_sign": {"agree": 3, "disagree": 0}, "on_each_pair's_order": {"agree": 3, "disagree": 0}, "mean_difference": -91.5, "mean_absolute_difference_as_percent_of_the_mean_size": 18.1, "mean_absolute_difference_in_changes_between_members_as_percent_of_their_mean_size": 10.0}, "LDA against r²SCAN+rVV10": {"on_each_member's_sign": {"agree": 3, "disagree": 0}, "on_each_pair's_order": {"agree": 3, "disagree": 0}, "mean_difference": -40.8, "mean_absolute_difference_as_percent_of_the_mean_size": 8.1, "mean_absolute_difference_in_changes_between_members_as_percent_of_their_mean_size": 6.4}, "one-shot HSE06 against r²SCAN+rVV10": {"on_each_member's_sign": {"agree": 3, "disagree": 0}, "on_each_pair's_order": {"agree": 3, "disagree": 0}, "mean_difference": -88.4, "mean_absolute_difference_as_percent_of_the_mean_size": 17.5, "mean_absolute_difference_in_changes_between_members_as_percent_of_their_mean_size": 20.6}, "HSE06 against r²SCAN+rVV10": {"on_each_member's_sign": {"agree": 3, "disagree": 0}, "on_each_pair's_order": {"agree": 3, "disagree": 0}, "mean_difference": -89.2, "mean_absolute_difference_as_percent_of_the_mean_size": 17.7, "mean_absolute_difference_in_changes_between_members_as_percent_of_their_mean_size": 21.3}}}, {"quantity": "the film's gap, in eV", "methods_and_checks": ["Single points, in VASP unless another code is named, on r²SCAN+rVV10 structures that the learned potential PET-MAD searched, at 0 K with static nuclei. One-shot HSE06 is HSE06's energy and levels on r²SCAN+rVV10's orbitals, without self-consistency. The crystals' ionisation energies in HSE06, one-shot or self-consistent, against 9 from photoemission on oxides and GaN: 7% off on average (our mark is 10%), and 3 are too large in size; the changes between them are 71% off (mark 50%), and 24 of 27 go the right way. This missed our marks. A search with twice the effort, from another seed, found a lower form, by over 0.02 J/m², in 0 of 40 bare films that keep their phase. The largest gain was 0.00 J/m², or 0% of their mean surface energy. The records give the forms so found, but a film with no such start may have missed as much. One-shot gaps are wider than self-consistent ones by 10% in TiO2, 32% in CeO2, and within 5% of them in our other compounds that had both."], "members": [{"member": "HfO2", "note": "It has left its phase, as it was cut, and its middle fits the monoclinic (P2₁/c) crystal.", "r²SCAN+rVV10": 4.64, "one-shot HSE06": 5.86, "HSE06": 5.76}, {"member": "ZrO2", "note": "It has left its phase, as it was cut, and its middle fits the polar orthorhombic (Pca2₁) crystal.", "r²SCAN+rVV10": 4.04, "one-shot HSE06": 5.23, "HSE06": 5.12}, {"member": "Hf0.5Zr0.5O2", "note": "It has left its phase, as it was cut, and its middle fits the monoclinic (P2₁/c) crystal.", "r²SCAN+rVV10": 4.16, "one-shot HSE06": 5.39, "HSE06": 5.3}], "agreement": {"margin": 0.05, "all methods": {"on_each_member's_sign": {"agree": 3, "disagree": 0}, "on_each_pair's_order": {"agree": 3, "disagree": 0}}, "one-shot HSE06 against r²SCAN+rVV10": {"on_each_member's_sign": {"agree": 3, "disagree": 0}, "on_each_pair's_order": {"agree": 3, "disagree": 0}, "mean_difference": 1.21, "mean_absolute_difference_as_percent_of_the_mean_size": 28.3, "mean_absolute_difference_in_changes_between_members_as_percent_of_their_mean_size": 6.7}, "HSE06 against r²SCAN+rVV10": {"on_each_member's_sign": {"agree": 3, "disagree": 0}, "on_each_pair's_order": {"agree": 3, "disagree": 0}, "mean_difference": 1.11, "mean_absolute_difference_as_percent_of_the_mean_size": 26.0, "mean_absolute_difference_in_changes_between_members_as_percent_of_their_mean_size": 10.0}}}, {"quantity": "the mean strain of the free lattice, in per cent", "methods_and_checks": ["Single points, in VASP unless another code is named, on r²SCAN+rVV10 structures that the learned potential PET-MAD searched, at 0 K with static nuclei. One-shot HSE06 is HSE06's energy and levels on r²SCAN+rVV10's orbitals, without self-consistency. It hasn't been checked against measurements. A search with twice the effort, from another seed, found a lower form, by over 0.02 J/m², in 0 of 40 bare films that keep their phase. The largest gain was 0.00 J/m², or 0% of their mean surface energy. The records give the forms so found, but a film with no such start may have missed as much."], "members": [{"member": "HfO2", "note": "It has left its phase, as it was cut, and its middle fits the monoclinic (P2₁/c) crystal.", "r²SCAN+rVV10": -2.6}, {"member": "ZrO2", "note": "It has left its phase, as it was cut, and its middle fits the polar orthorhombic (Pca2₁) crystal.", "r²SCAN+rVV10": 0.38}, {"member": "Hf0.5Zr0.5O2", "note": "It has left its phase, as it was cut, and its middle fits the monoclinic (P2₁/c) crystal.", "r²SCAN+rVV10": -2.64}]}, {"quantity": "the vacuum's level beside the polarisation's negative face, over that beside its positive one, in eV", "methods_and_checks": ["Single points, in VASP unless another code is named, on r²SCAN+rVV10 structures that the learned potential PET-MAD searched, at 0 K with static nuclei. One-shot HSE06 is HSE06's energy and levels on r²SCAN+rVV10's orbitals, without self-consistency. It hasn't been checked against measurements. A search with twice the effort, from another seed, found a lower form, by over 0.02 J/m², in 0 of 40 bare films that keep their phase. The largest gain was 0.00 J/m², or 0% of their mean surface energy. The records give the forms so found, but a film with no such start may have missed as much."], "members": [{"member": "HfO2", "note": "It has left its phase, as it was cut, and its middle fits the monoclinic (P2₁/c) crystal.", "r²SCAN+rVV10": 0.01, "r²SCAN": 0.01, "PBEsol": 0.01, "LDA": 0.01}, {"member": "ZrO2", "note": "It has left its phase, as it was cut, and its middle fits the polar orthorhombic (Pca2₁) crystal.", "r²SCAN+rVV10": 0.0, "r²SCAN": 0.0, "PBEsol": 0.01, "LDA": 0.01}, {"member": "Hf0.5Zr0.5O2", "note": "It has left its phase, as it was cut, and its middle fits the monoclinic (P2₁/c) crystal.", "r²SCAN+rVV10": -0.2, "r²SCAN": -0.2, "PBEsol": -0.18, "LDA": -0.16}], "agreement": {"margin": 0.05, "all methods": {"on_each_member's_sign": {"agree": 1, "disagree": 0, "too_close_to_tell": 2}, "on_each_pair's_order": {"agree": 2, "disagree": 0, "too_close_to_tell": 1}}, "r²SCAN against r²SCAN+rVV10": {"on_each_member's_sign": {"agree": 1, "disagree": 0, "too_close_to_tell": 2}, "on_each_pair's_order": {"agree": 2, "disagree": 0, "too_close_to_tell": 1}, "mean_difference": 0.0, "mean_absolute_difference_as_percent_of_the_mean_size": 0.0, "mean_absolute_difference_in_changes_between_members_as_percent_of_their_mean_size": 0.0}, "PBEsol against r²SCAN+rVV10": {"on_each_member's_sign": {"agree": 1, "disagree": 0, "too_close_to_tell": 2}, "on_each_pair's_order": {"agree": 2, "disagree": 0, "too_close_to_tell": 1}, "mean_difference": 0.01, "mean_absolute_difference_as_percent_of_the_mean_size": 14.3, "mean_absolute_difference_in_changes_between_members_as_percent_of_their_mean_size": 9.5}, "LDA against r²SCAN+rVV10": {"on_each_member's_sign": {"agree": 1, "disagree": 0, "too_close_to_tell": 2}, "on_each_pair's_order": {"agree": 2, "disagree": 0, "too_close_to_tell": 1}, "mean_difference": 0.0167, "mean_absolute_difference_as_percent_of_the_mean_size": 23.8, "mean_absolute_difference_in_changes_between_members_as_percent_of_their_mean_size": 19.0}}}]}